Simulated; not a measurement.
{"title": "A matched pair for the selective deposition of HfO₂: Hf(NMe₂)₄, with BuSH as the inhibitor, on W(110) and on TiO₂", "precursor": "Hf(NMe₂)₄ [tetrakis(dimethylamido)hafnium]", "inhibitor": "BuSH [butanethiol]", "co-reactant": "H₂O [water]", "series": ["Selective deposition: Hf(NMe₂)₄ [tetrakis(dimethylamido)hafnium], after each inhibitor, on two surfaces. The first is bare W(110), and the second is amorphous TiO₂ with 4.1 OH per nm²", "Selective deposition: Hf(NMe₂)₄ [tetrakis(dimethylamido)hafnium], after BuSH [butanethiol], on two surfaces. The first is bare W(110), and the second is each member in turn"], "method": "Plane-wave PAW DFT, on periodic slabs. Learned potentials quenched any glass and proposed the poses and paths, and r²SCAN+rVV10 refined the lowest, so it gives the structures, bond lengths and charges. The other functionals' energies are single points on those structures, with hybrids only where the slab has a gap. A lower pose or path may exist, and only a few sorts of first reaction were searched. On a layer those were up to three sorts at what is left of the surface, and one attack on the inhibitor.", "known_errors": "Such calculations failed our test of whether they predict a measured selectivity. A kinetic rule, which we fixed beforehand, turned their energies into a call of growth on one surface, on the other, or with no selectivity. It was right for 22 of 50 published cases (44%), where always saying “no selectivity” is right for 25. Of the 25 selective cases it got 6 and had 3 backwards, and it called 9 of the other 25 selective. Where all the functionals agreed it was right for 19 of 38. On 24 further cases it got 11, as does that same guess. This tests the slabs, the energies and that rule together, and says nothing of any one energy's accuracy. The simpler comparisons of rates that are given here weren't tested themselves, and neither they nor the methods' agreement should be read as a forecast of whether or where a film grows. Each surface is one small, ideal patch, which is taken to stay as it is. A rate is that of the most reactive site that was found, however scarce, so a face with few such sites can seem as reactive as one with many. Steps, grain boundaries, dirt, later reactions, the precursor's decomposition in the gas and the growth of nuclei are left out, so a ratio of first steps' rates isn't a film's selectivity. This method's transition states missed our check against measurements: r²SCAN+rVV10 put 18 of 19, mostly of small molecules on silicon and metals, lower against the gas than experiments do, and was off by 0.38 eV on average (76% of their mean size, or 3.7 decades in a rate at 250 °C), and rev-vdW-DF2 by 0.30 eV (59%). A second check judged r²SCAN+rVV10's mean errors by pass marks that we fixed beforehand. Its measurements are mostly of small molecules, and its desorptions mostly of weakly bound ones, near 200 K. The 55 free-energy barriers to desorption from metals were 22% off, mostly too high, which passes, but is no better than guessing one value for all (rev-vdW-DF2 was 30% off, mostly too low, and misses). Without Au and Ag r²SCAN+rVV10's error is 32%, which would miss. The 31 on bare oxides and graphite were 18% off, which passes (rev-vdW-DF2 was 29% off, and misses). The 20 prefactors of desorption were 1.5 decades off, mostly too high, which only just passes, but is no better than guessing one value for all. The 16 free-energy barriers to a first reaction on metals were 26% off, mostly too low, which misses (rev-vdW-DF2 was 26% off, mostly too low, and misses). The 14 free-energy barriers to a layer's decomposition on metals were 51% off, mostly too high, which misses, and is no better than guessing one value for all (rev-vdW-DF2 was 50% off, and misses). The worst was four times too high, in a perfect layer that left its fragments no free site, and 3 more layers gave no value. The 10 chances that a precursor reacts at a collision were 4.2 decades off, too high in 8, which misses, and is no better than guessing one value for all (rev-vdW-DF2 was 4.0 decades off, too high in 8, and misses). About half of those references are our estimates from the dose that saturates a face, whereas the calculation is for its best site. The 12 chances that H₂ or CH₄ reacts at a collision with a metal were 1.6 decades off, too high in 12, which passes (rev-vdW-DF2 was 1.0 decades off, too high in 10, and passes). The 43 full layers' densities were 27% off, which misses. On metals the outcome was right for 42 of 43 molecules that react on heating, and 18 of 27 that leave whole, which misses. Another 5 of its slowest cases hadn't ended. No rate was checked for a precursor of Mo, Ru or Hf, on a native oxide, or for any precursor on a layer.", "definitions": "Energies are electronic ones, in eV, with no zero-point term. A binding energy, a top and a reaction energy count from the surface and the molecule apart, and are negative where they lie lower. A reaction's top is its highest saddle, or what stands in for one, and its products may lie higher still. Its barrier is that top above the whole molecule's bound state, as it's given. No barrier was searched between that state and the gas or a path's start, so the desorption barrier is taken as the binding's size. A reaction's values are those of the site where its path was followed, and its product may lie lower at another. A table of the fastest reaction's rates takes each method's own fastest at each temperature. But on a layer each reaction's way in from the gas was followed too, and gives the top where it's the harder step. A layer's loss counts from the intact layer, with any co-reactant apart. It's that of one of the better-held molecules, so a weaker one may go sooner, and the last ones later. A method that has no value for it is given r²SCAN+rVV10's in the fates. Those and the uptakes are a freshly dosed layer's, before any co-reactant. A star marks what is bound to the surface, and ·H a molecule or ligand that has taken up a hydrogen.", "rates": {"about": "Rates are by transition-state theory, from each named method's energies on r²SCAN+rVV10's structures, with a value for each temperature. The spread is the range of the methods' logarithms. rev-vdW-DF2 and optB88-vdW are close kin, so their agreement shows little. Gases are ideal, with their translation, rigid rotation, symmetry number and spin. Calculated vibrations are r²SCAN+rVV10's harmonic ones, of the whole molecule and of the surface's light atoms that it engages. A small imaginary one counts as real, and any under 50 cm⁻¹ is raised to that. Estimated vibrations come from a rule of ours, which turns a gas's rigid motions into soft vibrations and is fitted to calculated ones, so their prefactors are only typical ones. On 919 calculated states, most of them outside that fit, it misses the free energy's thermal part by 12% on average (about 13-fold in a rate at 280 °C), and by far more with bulky ligands, so it's shifted to match a like calculated state where there is one. For a bulky precursor that is bonded or reacting on an insulator's layer, that shift instead comes from fits of ours to how tightly its structure is held, made on about 4,000 calculated states. With each face left out in turn, they miss those states' thermal part by 5% on average (about threefold in a rate at 250 °C). They're less sure in the most crowded states, and at a top that is no saddle. On a conductor's layer the same fits are used, and are less sure, since they were made on insulators. They're corrected there by half of their mean miss on the clean face, for that precursor or else for others. Every site is taken to cover 0.2 nm², to match the calculated one, to ignore its neighbours and to trap each molecule that strikes it while it's empty. Desorption follows from that by detailed balance. “At once” marks a constant over kT/h, about 10¹³ s⁻¹, where this theory fails and no spread is given. A reaction's rate is how fast an unreacted site is converted for good, if that were its only reaction. A product can fall back until its by-product leaves, or until a further step uses it up, which is assumed to take a second. Only the time that a site spends unreacted is counted, so a rate can exceed that step's. A reaction with no barrier, whose product lies below the bound molecule, is taken straight from the gas, with no wait as that molecule, so its rate is an upper limit. A layer's group that leaves as a molecule counts as lost only once it's in the gas. An H atom that splits off an arriving molecule on a metal is assumed not to return. The rate includes the wait for a molecule, so it can't exceed the collisions, and methods that all reach that limit may still differ on the barrier. Tunnelling, other conformers and a weakly bound molecule's free gliding are left out, so the spread isn't the whole error. These are single steps on an ideal face, and not rates of growth.", "celsius": [150, 250, 350], "pressures_Pa": {"precursor": 10, "inhibitor": 100, "co-reactant": 100}}, "surfaces": {"W(110)": {"is": "bare W(110)", "work_function_eV": {"r²SCAN+rVV10": 4.99}}, "TiO₂": {"is": "amorphous TiO₂ with 4.1 OH per nm²", "note": "This is one patch of 1.5 nm² of one glass, whose sites differ from each other and from other patches'. It has a hollow about 5 Å deep.", "slab's_band_edges_from_the_vacuum_eV": {"r²SCAN+rVV10": {"highest_filled": -7.82, "lowest_empty": -4.6}, "HSE06-D3(BJ)": {"highest_filled": -8.55, "lowest_empty": -4.15}}}}, "precursor_on_the_clean_surfaces": {"W(110)": {"cell": "1.13 nm², 64 atoms before the gas, 3×3 k-points and 510 eV", "whole_molecule": {"held_by": "3 bonds between its Hf and the face's W and 3 bonds between its N and the face's W", "shortest_distances_Å": {"its Hf to the face's W": 2.97, "its N to the face's W": 2.3}, "its_most_stretched_bond": "Hf–N, by 7%", "bader_charge_of_the_bound_molecule_e": -0.37, "binding_energy_eV": {"r²SCAN+rVV10": -4.02, "rev-vdW-DF2": -3.41, "optB88-vdW": -3.36, "spread": "0.66 eV (16%)"}, "vibrations": "calculated", "desorption": {"log10_prefactor_per_second_at_250_C": 23.8, "log10_rate_constant_per_second": {"r²SCAN+rVV10": [-23.7, -14.6, -8.5], "rev-vdW-DF2": [-16.6, -8.8, -3.6], "optB88-vdW": [-15.9, -8.3, -3.2], "spread": [7.8, 6.3, 5.3]}}}, "fastest_reaction_by_r²SCAN+rVV10_at_250_C": {"equation": "Hf(NMe₂)₄ → C₈H₂₃HfN₄* + H*, by C–H scission", "sort": "scission of one of its C–H bonds", "lengths_at_its_top_Å": {"C–H, parting": 1.48}, "bader_charge_of_the_gas's_atoms_at_its_end_e": -1.24, "vibrations": "calculated", "log10_prefactor_per_second_at_250_C": 13.2}, "other_reactions": [{"equation": "Hf(NMe₂)₄ → Hf(NMe₂)₃* + NMe₂*", "doubts": ["Some of these results are doubtful; see the notes after them."], "notes_on_the_results": {"doubts": ["At 250 °C its product mostly falls back.", "One of its bonds parts where no saddle was located, so its saddle is that of another stage."]}}]}, "TiO₂": {"cell": "1.46 nm², 117 atoms before the gas, 1×1 k-points and 540 eV", "whole_molecule": {"held_by": "2 bonds between its Hf and the face's O and 2 bonds between its N and the face's Ti", "shortest_distances_Å": {"its Hf to the face's O": 2.23, "its N to the face's Ti": 2.18}, "its_most_stretched_bond": "Hf–N, by 9%", "bader_charge_of_the_bound_molecule_e": 0.35, "binding_energy_eV": {"r²SCAN+rVV10": -2.51, "rev-vdW-DF2": -2.01, "optB88-vdW": -2.36, "HSE06-D3(BJ)": -2.49, "spread": "0.50 eV (20%)"}, "vibrations": "calculated", "desorption": {"log10_prefactor_per_second_at_250_C": 24.6, "log10_rate_constant_per_second": {"r²SCAN+rVV10": [-3.0, 2.3, 5.8], "rev-vdW-DF2": [7.0, 9.8], "optB88-vdW": [-1.3, 3.6, 7.0], "HSE06-D3(BJ)": [2.4, 5.9]}}}, "fastest_reaction_by_r²SCAN+rVV10_at_250_C": {"equation": "O–H* + Hf(NMe₂)₄ → O–Hf(NMe₂)₃* + HNMe₂", "sort": "exchange of its NMe₂ with the face's O–H", "lengths_at_its_top_Å": {"O–H, parting": 1.0, "H–N, forming": 1.8, "Hf–O, forming": 2.43}, "reaction_energy_with_the_by_product_in_the_gas_eV": {"r²SCAN+rVV10": -1.97, "rev-vdW-DF2": -1.65, "optB88-vdW": -1.91, "HSE06-D3(BJ)": -2.11, "spread": "0.46 eV (23%)"}, "desorption_barrier_of_the_by_product_eV": {"r²SCAN+rVV10": 1.4, "rev-vdW-DF2": 1.25, "optB88-vdW": 1.41, "HSE06-D3(BJ)": 1.38, "spread": "0.16 eV (11%)"}, "vibrations": "calculated", "log10_prefactor_per_second_at_250_C": 14.7}, "other_reactions": [{"equation": "Hf(NMe₂)₄ → Hf(NMe₂)₃* + NMe₂*", "notes_on_the_results": {"doubts": ["At 250 °C its product mostly falls back."]}}]}}, "inhibitor_on_the_clean_surfaces": {"W(110)": {"cell": "1.13 nm², 64 atoms before the gas, 3×3 k-points and 510 eV", "whole_molecule": {"held_by": "2 bonds between its S and the face's W", "shortest_distances_Å": {"its S to the face's W": 2.42}, "bader_charge_of_the_bound_molecule_e": -0.22, "binding_energy_eV": {"r²SCAN+rVV10": -2.16, "rev-vdW-DF2": -1.87, "optB88-vdW": -1.83, "spread": "0.33 eV (15%)"}, "vibrations": "calculated", "desorption": {"log10_prefactor_per_second_at_250_C": 18.3, "log10_rate_constant_per_second": {"r²SCAN+rVV10": [-6.5, -1.8, 1.4], "rev-vdW-DF2": [-3.0, 1.1, 3.8], "optB88-vdW": [-2.5, 1.5, 4.2], "spread": [4.0, 3.3, 2.8]}}}, "fastest_reaction_by_r²SCAN+rVV10_at_250_C": {"equation": "BuSH → SBu* + H*, by S–H scission", "doubts": ["Some of these results are doubtful; see the notes after them."], "sort": "scission of its S–H bond", "bader_charge_of_the_gas's_atoms_at_its_end_e": -1.09, "reaction_energy_eV": {"r²SCAN+rVV10": -3.86, "rev-vdW-DF2": -3.41, "optB88-vdW": -3.32, "spread": "0.54 eV (14%)"}, "vibrations": "calculated", "notes_on_the_results": {"doubts": ["No barrier was found on the path to its product, so its rate is an upper limit."]}}, "other_reactions": [{"equation": "BuSH → C₄H₉* + S* + H*, in which further bonds part too", "doubts": ["Some of these results are doubtful; see the notes after them."], "r²SCAN+rVV10": {"reaction_energy_eV": -5.55}, "notes_on_the_results": {"doubts": ["Bonds other than its own changed too, and the energies include that.", "A path with a saddle 0.62 eV lower was passed over, for its poorer product or its other stages.", "Its reaction energy is that of a lower form of the product, to which no way was calculated."]}}]}, "TiO₂": {"cell": "1.46 nm², 117 atoms before the gas, 1×1 k-points and 540 eV", "whole_molecule": {"held_by": "1 bond between its S and the face's Ti", "shortest_distances_Å": {"its S to the face's Ti": 2.7}, "bader_charge_of_the_bound_molecule_e": 0.12, "binding_energy_eV": {"r²SCAN+rVV10": -1.12, "rev-vdW-DF2": -0.98, "optB88-vdW": -1.23, "HSE06-D3(BJ)": -1.26, "ωB97M-V": -1.12, "spread": "0.28 eV (25%)"}, "vibrations": "calculated", "desorption": {"log10_prefactor_per_second_at_250_C": 17.6, "log10_rate_constant_per_second": {"r²SCAN+rVV10": [5.7, 8.0, 9.5], "rev-vdW-DF2": [7.3, 9.3, 10.6], "optB88-vdW": [4.4, 6.9, 8.6], "HSE06-D3(BJ)": [3.9, 6.6, 8.3], "ωB97M-V": [5.7, 8.0, 9.5], "spread": [3.4, 2.7, 2.3]}}}, "fastest_reaction_by_r²SCAN+rVV10_at_250_C": {"equation": "OH* + BuSH → SBu* + H₂O", "sort": "condensation of its S–H with the face's O–H group", "lengths_at_its_top_Å": {"S–H, parting": 1.69, "H–O, forming": 1.16, "Ti–S, forming": 2.51}, "desorption_barrier_of_the_by_product_eV": {"r²SCAN+rVV10": 0.74, "rev-vdW-DF2": 0.65, "optB88-vdW": 0.67, "HSE06-D3(BJ)": 0.68, "ωB97M-V": 0.65, "spread": "0.09 eV (12%)"}, "vibrations": "calculated", "log10_prefactor_per_second_at_250_C": 11.8}, "other_reactions": [{"equation": "BuSH → SBu* + H*, by S–H scission", "doubts": ["Some of these results are doubtful; see the notes after them."], "r²SCAN+rVV10": {"reaction_energy_eV": -0.82}, "notes_on_the_results": {"doubts": ["At 250 °C its product mostly falls back.", "Its product is only a shoulder just past the saddle, and no settled form of it was found."]}}]}}, "inhibitor_layers": {"W(110)": {"form": "a layer of C₄H₉S from BuSH, held by S–W bonds (BuSH → C₄H₉S* + ½ H₂)", "molecules_in_the_cell": 9, "molecules_per_nm2": 6.1, "height_Å": 8.1, "bonds_to_the_face": {"S–W": {"mean_Å": 2.48}}, "share_of_the_face_hidden_from_above": 0.99, "widest_opening_from_above_Å": 0.4, "widest_opening_with_one_missing_Å": 3.0, "energy_of_adding_the_first_eV": {"r²SCAN+rVV10": -2.84, "rev-vdW-DF2": -2.58, "optB88-vdW": -2.56, "spread": "0.28 eV (10%)"}, "loss_by_heat": {"equation": "C₄H₉S* → C₄H₉* + S*", "doubts": ["Some of these results are doubtful; see the notes after them."], "vibrations": "calculated and estimated", "notes_on_the_results": {"doubts": ["By r²SCAN+rVV10 at 250 °C its product mostly falls back, so its rate of crossing is an upper limit on its decomposing by this path.", "In C₄H₉S* → C₄H₉* + S* nothing was followed to the gas. Its products were reached by no joined path, and may still lie far above their lowest places. So the molecule may decompose nearly as fast as it crosses that top.", "Its reaction energy is that of a lower form of the product, to which no way was calculated.", "The layer is crowded, in that its weakest molecule gains 0.6 eV less than a lone one in r²SCAN+rVV10. Any one molecule's loss can relieve that, so a fast loss may only thin the layer."]}}, "loss_by_H₂O": {"equation": "C₄H₉S* + H₂O → BuSH + OH*", "doubts": ["Some of these results are doubtful; see the notes after them."], "note": "In r²SCAN+rVV10 its top is crossed far faster than this, and the rate is set by the escape of what leaves.", "vibrations": "calculated", "notes_on_the_results": {"doubts": ["This is of H₂O's binding. The face has rearranged under the bound molecule, in that 1 of its W–S bonds parted. The binding includes that, and no barrier to it was searched for.", "The layer is crowded, in that its weakest molecule gains 0.6 eV less than a lone one in r²SCAN+rVV10. Any one molecule's loss can relieve that, so a fast loss may only thin the layer."]}}}, "TiO₂": {"form": "a layer of C₄H₉S from BuSH, held by S–Ti bonds, in place of some of the face's OH (BuSH + OH* → C₄H₉S* + H₂O)", "molecules_in_the_cell": 4, "molecules_per_nm2": 2.7, "bonds_to_the_face": {"S–Ti": {"for_each_molecule": 1.2, "mean_Å": 2.4}}, "share_of_the_face_hidden_from_above": 0.84, "widest_opening_from_above_Å": 2.0, "widest_opening_with_one_missing_Å": 4.2, "face's_protons_left_in_the_cell": {"O–H": 2}, "energy_of_adding_the_first_eV": {"r²SCAN+rVV10": -0.16, "rev-vdW-DF2": -0.13, "optB88-vdW": -0.3, "HSE06-D3(BJ)": -0.4, "ωB97M-V": -0.14, "spread": "0.27 eV (169%)"}, "loss_by_heat": {"equation": "C₄H₉S* + H* → BuSH", "doubts": ["Some of these results are doubtful; see the notes after them."], "reaction_energy_with_the_by_product_in_the_gas_eV": {"r²SCAN+rVV10": 0.76, "rev-vdW-DF2": 0.59, "optB88-vdW": 0.85, "HSE06-D3(BJ)": 0.9, "ωB97M-V": 0.78, "spread": "0.31 eV (41%)"}, "vibrations": "calculated", "notes_on_the_results": {"doubts": ["A stretch of its way has no located saddle, and a higher one may lie there.", "The step C₄H₉S* + H* → BuSH uses up a cell's 2 remaining acidic H, so by itself it can take at most 2 of its 4 molecules, and only thins the layer.", "The layer is crowded, in that its weakest molecule gains 0.3 eV less than a lone one in r²SCAN+rVV10. Any one molecule's loss can relieve that, so a fast loss may only thin the layer."]}}, "loss_by_H₂O": {"equation": "C₄H₉S* + H₂O → BuSH + OH*", "doubts": ["Some of these results are doubtful; see the notes after them."], "vibrations": "calculated", "notes_on_the_results": {"doubts": ["The layer is crowded, in that its weakest molecule gains 0.3 eV less than a lone one in r²SCAN+rVV10. Any one molecule's loss can relieve that, so a fast loss may only thin the layer."]}}, "notes_on_the_results": {"doubts": ["At 200 °C, with the inhibitor at 100 Pa and what it gives off at 0.1 Pa, this layer's free energy is about 0.5 eV a cell above that of a layer of 1 molecule, by r²SCAN+rVV10 and a lone molecule's thermal terms. So it would fill only with more of the inhibitor, or less of that gas."]}}}, "precursor_on_a_full_layer": {"W(110)": {"note": "These take the layer as given, though r²SCAN+rVV10 doesn't show it to stay at 150 or 250 or 350 °C.", "cell": "1.48 nm², with 210 atoms in the slab and its layer, 2×2 k-points and a cutoff of 510 eV", "whole_molecule": {"held_by": "no bond or hydrogen bond, going by distances", "shortest_distances_Å": {"its H to an inhibitor's H": 2.23}, "height_of_its_Hf_above_the_undisturbed_layer's_highest_heavy_atom_Å": 4.3, "bader_charge_of_the_bound_molecule_e": 0.01, "binding_energy_eV": {"r²SCAN+rVV10": -0.49, "rev-vdW-DF2": -0.42, "optB88-vdW": -0.67, "spread": "0.25 eV (51%)"}, "vibrations": "estimated", "desorption": {"log10_rate_constant_per_second": {"r²SCAN+rVV10": ["at once", "at once", "at once"], "rev-vdW-DF2": ["at once", "at once", "at once"], "optB88-vdW": [12.4, "at once", "at once"]}}}}, "TiO₂": {"note": "These take the layer as given, though r²SCAN+rVV10 doesn't show it to stay at 150 or 250 or 350 °C.", "cell": "1.46 nm², with 165 atoms in the slab and its layer, 1×1 k-points and a cutoff of 540 eV", "not_searched": ["The clean face's reaction Hf(NMe₂)₄ → Hf(NMe₂)₃* + NMe₂* wasn't searched here."], "whole_molecule": {"held_by": "bonding of its N to the face's Ti and bonding of its Hf to an inhibitor's S", "shortest_distances_Å": {"its Hf to an inhibitor's S": 2.72, "its N to the face's Ti": 2.13}, "height_of_its_Hf_above_the_undisturbed_layer's_highest_heavy_atom_Å": -1.0, "bader_charge_of_the_bound_molecule_e": 0.14, "binding_energy_eV": {"r²SCAN+rVV10": -1.91, "rev-vdW-DF2": -1.59, "optB88-vdW": -2.02, "HSE06-D3(BJ)": -1.95, "spread": "0.43 eV (23%)"}, "vibrations": "estimated", "desorption": {"log10_prefactor_per_second_at_250_C": 22.7, "log10_rate_constant_per_second": {"r²SCAN+rVV10": [1.2, 5.3, 8.1], "rev-vdW-DF2": [5.0, 8.4, 10.7], "optB88-vdW": [-0.1, 4.2, 7.2], "HSE06-D3(BJ)": [0.7, 4.9, 7.8], "spread": [5.1, 4.2, 3.5]}}}, "fastest_reaction_by_r²SCAN+rVV10_at_250_C": {"equation": "[C₄H₉S]* + Hf(NMe₂)₄ → NMe₂* + [C₄H₉S]Hf(NMe₂)₃, where the inhibitor's group is in square brackets", "sort": "an attack at the S that anchors the inhibitor, with a ligand going to the face's Ti", "reaction_energy_with_the_by_product_in_the_gas_eV": {"r²SCAN+rVV10": 0.12, "rev-vdW-DF2": 0.14, "optB88-vdW": 0.24, "HSE06-D3(BJ)": 0.25, "spread": "0.13 eV (108%)"}, "vibrations": "estimated", "notes_on_the_results": {"doubts": ["Its energy rises all the way to its products, with no transition state."]}}}}, "precursor_on_a_layer_with_one_molecule_missing": {"W(110)": {"note": "These take the layer as given, though r²SCAN+rVV10 doesn't show it to stay at 150 or 250 or 350 °C.", "cell": "1.48 nm², with 196 atoms in the slab and its layer, 2×2 k-points and a cutoff of 510 eV", "whole_molecule": {"held_by": "no bond or hydrogen bond, going by distances", "shortest_distances_Å": {"its N to an inhibitor's H": 2.6}, "bader_charge_of_the_bound_molecule_e": 0.01, "binding_energy_eV": {"r²SCAN+rVV10": -0.66, "rev-vdW-DF2": -0.57, "optB88-vdW": -0.87, "spread": "0.30 eV (45%)"}, "vibrations": "estimated", "desorption": {"log10_rate_constant_per_second": {"r²SCAN+rVV10": [12.6, "at once", "at once"], "rev-vdW-DF2": ["at once", "at once", "at once"], "optB88-vdW": [10.1, 11.8, 13.0]}}}, "fastest_reaction_by_r²SCAN+rVV10_at_250_C": {"equation": "Hf(NMe₂)₄ → C₈H₂₃HfN₄* + H*, by C–H scission", "doubts": ["Its way in between the inhibitors wasn't followed all the way from the gas, and may have a higher point.", "Some of these results are doubtful; see the notes after them."], "sort": "scission of one of its C–H bonds", "lengths_at_its_top_Å": {"C–H, parting": 1.94}, "reaction_energy_eV": {"r²SCAN+rVV10": 0.34, "rev-vdW-DF2": 0.52, "optB88-vdW": 0.22, "spread": "0.30 eV (88%)"}, "vibrations": "estimated", "log10_prefactor_per_second_at_250_C": 8.5, "notes_on_the_results": {"doubts": ["Its saddle wasn't followed down to the reactants and the products.", "Its product has a HfC₈H₂₃N₄ with no bond to the face or the layer. Whether that would stay wasn't calculated.", "The search met a form of the layer that lies 0.20 eV below the one that it was given, and its energies count from that."]}}, "notes_on_the_results": {"doubts": ["The search met a form of the layer that lies 0.20 eV below the one that it was given, and its energies count from that."]}}, "TiO₂": {"note": "These take the layer as given, though r²SCAN+rVV10 doesn't show it to stay at 150 or 250 or 350 °C.", "cell": "1.46 nm², with 153 atoms in the slab and its layer, 1×1 k-points and a cutoff of 540 eV", "not_searched": ["The clean face's reaction Hf(NMe₂)₄ → Hf(NMe₂)₃* + NMe₂* wasn't searched here."], "whole_molecule": {"held_by": "bonding of its N to the face's Ti and bonding of its Hf to an inhibitor's S", "shortest_distances_Å": {"its Hf to an inhibitor's S": 2.71, "its N to the face's Ti": 2.13}, "height_of_its_Hf_above_the_undisturbed_layer's_highest_heavy_atom_Å": 0.6, "bader_charge_of_the_bound_molecule_e": 0.15, "binding_energy_eV": {"r²SCAN+rVV10": -1.93, "rev-vdW-DF2": -1.65, "optB88-vdW": -2.02, "HSE06-D3(BJ)": -2.0, "spread": "0.37 eV (19%)"}, "vibrations": "estimated", "desorption": {"log10_prefactor_per_second_at_250_C": 22.2, "log10_rate_constant_per_second": {"r²SCAN+rVV10": [0.6, 4.8, 7.6], "rev-vdW-DF2": [4.0, 7.5, 9.8], "optB88-vdW": [-0.5, 3.9, 6.8], "HSE06-D3(BJ)": [-0.2, 4.1, 7.0], "spread": [4.5, 3.6, 3.0]}}}, "other_reactions": [{"equation": "[C₄H₉S]* + Hf(NMe₂)₄ → NMe₂* + [C₄H₉S]Hf(NMe₂)₃, where the inhibitor's group is in square brackets", "r²SCAN+rVV10": {"reaction_energy_with_the_by_product_in_the_gas_eV": -0.06}, "notes_on_the_results": {"doubts": ["It rises to its products, with no saddle."]}}]}}, "comparison": {"about": "These are calculated steps on ideal slabs, and no forecast of whether or where a film grows, even where the methods agree. A rule that we built on such steps called 22 of 50 published cases of selective deposition rightly (44%), where always saying “no selectivity” gets 25. What follows comes from the same states as the rates above. The precursor's uptake is how often an empty site gains it for at least a second. Where the bound molecule stays that long, every collision is assumed to count, less any that a calculated saddle before that state turns back. Otherwise it's the collisions times the chance of its likeliest reaction that leaves its central atom there. It has a range where a product can fall back or carry that atom off, or where the whole molecule, if it ignored its neighbours, would fill most sites but leaves within a second, as the further step that uses that state up takes a second or no time. Where r²SCAN+rVV10 has a by-product leave within that second, its calculated exit is the further step, and gives no range. By our own criterion the inhibitor stays where a lone molecule takes the layer's form within 100 s at 100 Pa, and then can't return to the gas within a second. A form that loses an H to a metal, or an acidic one to a bare metallic nitride's N or a metal's adsorbed O (whose hop to the metal is assumed), stays instead unless it's over 0.2 eV uphill in free energy, with that H adsorbed or gone as H₂ at 0.1 Pa, and always where we lack the H's energy. The layer is then taken to be complete, unless heat removes one of its molecules, or takes one over the top of a scission on a metal (other than a β hydrogen's), within a second, which may only thin it, and the precursor then has no rate. Nor has it where a form that wouldn't last crosses such a top, or loses one of two fragments other than H, sooner than it returns to the gas. Otherwise, where no form stays the surface is taken to be clean, though a few molecules may still break there, and where only another form does, whose layer wasn't calculated, the precursor has no rate. A layer is full by our own cut-off on what a further molecule gains, and a missing molecule's site is as it was before the inhibitor came. Further bonds, cross-links and reactions of a molecule's leftover ligands are left out, and only a few sorts of loss were searched. A form that has given off a by-product is assumed not to return, though on a hydroxylated oxide it might, by taking a neighbouring OH's proton.", "the_inhibitor's_fate": {"W(110)": {"r²SCAN+rVV10": ["thins or decomposes", "thins or decomposes", "thins or decomposes"], "rev-vdW-DF2": ["thins or decomposes", "thins or decomposes", "thins or decomposes"], "optB88-vdW": ["thins or decomposes", "thins or decomposes", "thins or decomposes"]}, "TiO₂": {"r²SCAN+rVV10": ["is thinned by heat", "is thinned by heat", "is thinned by heat"], "rev-vdW-DF2": ["is thinned by heat", "is thinned by heat", "is thinned by heat"], "optB88-vdW": ["is thinned by heat", "is thinned by heat", "is thinned by heat"], "HSE06-D3(BJ)": ["is thinned by heat", "is thinned by heat", "is thinned by heat"], "ωB97M-V": ["is thinned by heat", "is thinned by heat", "is thinned by heat"]}}, "log10_of_the_precursor's_uptake_on_W(110)_over_that_on_TiO₂": {"without the inhibitor": {"r²SCAN+rVV10": [0.0, 0.0, 0.0], "rev-vdW-DF2": [0.0, 0.0, 0.0], "optB88-vdW": [0.0, 0.0, 0.0], "spread": [0.0, 0.0, 0.0]}}, "at_250_C": {"without the inhibitor": "By r²SCAN+rVV10, on W(110) the precursor binds by 4.0 eV and stays, and is assumed to be taken up at every collision, which is an upper limit, as any barrier on its way in is left out. On TiO₂ the precursor is taken up by reacting (O–H* + Hf(NMe₂)₄ → O–Hf(NMe₂)₃* + HNMe₂), at about 10^4 s⁻¹. Its calculated uptake is within tenfold on the two by all 3 methods. It's over 1 s⁻¹ on both by all 3 methods."}}, "run_times": {"about": "Measured hours of all the calculations that this pair draws on, most of which other records share. A card is a GPU.", "programs": ["dft", "dft", "PET-MAD-S 1.6.0", "dft-python", "simple-dftd3 1.7"], "r²SCAN+rVV10": {"core_hours": 1934.07}, "rev-vdW-DF2": {"core_hours": 253.53}, "optB88-vdW": {"core_hours": 268.13}, "HSE06-D3(BJ)": {"core_hours": 3.42, "card_hours": 0.37}, "ωB97M-V": {"core_hours": 1.37, "card_hours": 0.41}, "searches, and other runs": {"core_hours": 891.53, "card_hours": 0.27}}}